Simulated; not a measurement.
{"formula": "C6H8N4O2", "space_group": "P2_1/c", "property": "orbital make-up of the electronic states", "method": {"name": "r²SCAN+rVV10, with Löwdin's projections of the states", "program": "our DFT code", "known_error": "In our tests on 61 crystals, our DFT code and VASP agreed within 0.05 eV on a centre and 1 point on a share nine times in ten, but another choice of orbitals often changes a share by 10 to 60% of itself, and typically moves a centre by 0.1 eV, or by 0.3 for an early metal's d and 0.7 for a metal's p."}, "notes": ["Our DFT code projects the states on free atoms' orbitals, made orthogonal by Löwdin's method, and our own script averages over energy, so counts and shares are approximate.", "A shell's centre is the mean energy of the middle 80% of its filled states, over all its element's atoms, and its marks are the means around their 10% and 90% points. Its count includes its share of the bonds, so a formally empty shell has one too.", "Energies are from the valence-band top, and states are counted down to −12 eV. A shell may have gaps between its marks, so its centre is a mean and needn't be a level. Weight in a distant band can pull a mark far out, and the centre too.", "The shares of the highest filled and the lowest empty state are means over any states that are degenerate with them. Those within 0.3 eV can differ, since a flatter band nearby can outweigh that state.", "The rest of the states lies in shells that aren't named, such as most elements' outer s, or in no orbital, as between the atoms."], "caution": "Some of these results are doubtful; see the notes after them.", "structure": {"cell": {"a": 3.492, "b": 12.875, "c": 6.871, "beta": 92.9}, "sites": [["C", "4e", 0.0708, 0.0609, 0.1709], ["C", "4e", 0.1348, 0.6058, 0.4842], ["C", "4e", 0.2183, 0.5477, 0.6569], ["H", "4e", 0.0084, 0.1738, 0.3822], ["H", "4e", 0.2744, 0.7452, 0.3562], ["H", "4e", 0.2937, 0.0684, 0.449], ["H", "4e", 0.5111, 0.7171, 0.5625], ["O", "4e", 0.4129, 0.5857, 0.7971], ["N", "4e", 0.1497, 0.1084, 0.3407], ["N", "4e", 0.2539, 0.7103, 0.4878]], "relaxed_in": "r²SCAN+rVV10", "starting_structure": "a measured one from the Crystallography Open Database"}, "values": {"filled_shells": {"C 2p": {"electrons_per_atom": 2.3, "centre_eV": -6.71, "lower_mark_eV": -11.0, "upper_mark_eV": -1.7}, "H 1s": {"electrons_per_atom": 0.5, "centre_eV": -8.44, "lower_mark_eV": -11.2, "upper_mark_eV": -5.9}, "O 2p": {"electrons_per_atom": 4.6, "centre_eV": -4.46, "lower_mark_eV": -8.0, "upper_mark_eV": -2.0}, "N 2p": {"electrons_per_atom": 4.0, "centre_eV": -6.62, "lower_mark_eV": -10.5, "upper_mark_eV": -2.0}}, "shares_within_0.3_eV_of_the_valence_band_top_percent": {"C 2p": 48, "N 2p": 36, "O 2p": 10, "H 1s": 2, "the rest": 4}, "shares_within_0.3_eV_of_the_conduction_band_bottom_percent": {"C 2p": 50, "N 2p": 29, "O 2p": 18, "the rest": 3}, "shares_of_the_highest_filled_state_percent": {"C 2p": 48, "N 2p": 39, "O 2p": 9, "H 1s": 2, "the rest": 4}, "shares_of_the_lowest_empty_state_percent": {"C 2p": 51, "N 2p": 30, "O 2p": 16, "H 1s": 1, "the rest": 3}}, "ground_state": {"method": "r²SCAN+rVV10", "program": "our DFT code", "energy_above_hull_meV_per_atom": 161, "magnetic_order": "none"}, "notes_on_the_results": {"notes": ["What a shell has below the lowest energy that is counted, as in the 2s bands of N, O and F, is left out, so its count can be short. That limit may run through a band here, so the marks and centres of C 2p, H 1s and N 2p may depend on it.", "The remaining notes are on the crystal's structure and ground state.", "Its volume ends 6% smaller than in the measured structure from which it began. The calculation leaves out thermal and zero-point expansion.", "In our tests on crystals of molecules, so narrow a gap in r²SCAN+rVV10 was typically 25 to 40% narrower than HSE06's, which may itself be too narrow."]}, "run_times": {"this_property": ["Our DFT code, r²SCAN+rVV10 single point with density of states (40 atoms, 135 k-points, 640-point k-mesh for the density of states): 69 s on 16 vCPUs (AMD EPYC)."]}}